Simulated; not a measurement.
{"formula": "K3La2ScSe6", "space_group": "C2/m", "property": "band gap", "method": {"name": "HSE06, without phonons or spin–orbit coupling, but for the values that name the coupling", "program": "dft", "known_error": "In our tests on 150 semiconductors to which it gave 1 to 4 eV, HSE06 missed the measured gap by 0.3 eV on average, and was up to about 1 eV too narrow in ionic ones."}, "notes": ["The change that spin–orbit coupling makes to the gap is from HSE06 made self-consistent with it.", "In our tests on 16 gaps under 4 eV, HSE06 with the coupling was 0.2 eV narrower than measured on average, and it can be 1 eV narrower in an ionic crystal.", "Coordinates of k are in the reciprocal axes of the conventional cell."], "structure": {"cell": {"a": 7.402, "b": 12.824, "c": 7.934, "beta": 108.23}, "sites": [["K", "2a", 0, 0, 0], ["K", "4g", 0, 0.3298, 0], ["La", "4h", 0, 0.1663, 0.5], ["Sc", "2d", 0, 0.5, 0.5], ["Se", "4i", 0.2602, 0, 0.7091], ["Se", "8j", 0.225, 0.3447, 0.709]], "relaxed_in": "r²SCAN+rVV10", "starting_structure": "a calculated one from the Alexandria database"}, "values": {"band_gap_eV": 2.76, "gap_type": "indirect", "valence_top_at": "Γ", "conduction_bottom_at": "zone-boundary point k = (0, 1, 0)", "least_direct_gap_eV": 3.09, "least_direct_gap_at": "zone-boundary point k = (0.5, 0.5, −0.5)", "band_gap_with_spin_orbit_eV": 2.61, "least_direct_gap_with_spin_orbit_eV": 3.07}, "ground_state": {"method": "r²SCAN+rVV10", "program": "dft", "energy_above_hull_meV_per_atom": 24, "band_gap_eV": 2.27, "magnetic_order": "none"}, "run_times": {"this_property": ["HSE06 single point with band energies, 2 runs (12 atoms): 23 s (18 k-points, bands at 4 k-points) and 34 s (3×3×3 k-mesh, bands at 5 k-points) on 16 vCPUs (Intel Xeon).", "r²SCAN+SOC single point with band energies (12 atoms, 3×3×3 k-mesh, with a search for the band edges over many further k-points): 34 s on 16 vCPUs (Intel Xeon).", "HSE06+SOC single point with band energies (12 atoms, 18 k-points, bands at 2 k-points): 2.0 min on 32 vCPUs (Intel Xeon).", "r²SCAN single point, 2 runs (12 atoms): 14 s (3×3×3 k-mesh) and 26 s (108 k-points) on 4 vCPUs (Intel Xeon).", "r²SCAN single point with band energies (12 atoms, 3×3×3 k-mesh, bands at 69 k-points): 11 s on 16 vCPUs (Intel Xeon).", "r²SCAN single point with band energies (12 atoms, 3×3×3 k-mesh, bands at 32 k-points): 28 s on 4 vCPUs (Intel Xeon).", "Together these used 96 vCPU-minutes."]}}